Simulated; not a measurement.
{"formula": "Ge4SeS3", "space_group": "Pm", "property": "lattice thermal conductivity", "of": {"temperature_K": 300}, "method": {"name": "harmonic phonons by finite displacements in r²SCAN+rVV10", "program": "Our DFT code for the forces and phonopy 4.13 for the interpolation, with our own scripts for the force constants and sums", "known_error": "In our tests of r²SCAN, 11 of 136 crystals with a measured structure had an imaginary mode, and in 7 crystals whose lowest mode was at 20i to 73i cm⁻¹, VASP's lay within 9 cm⁻¹ of it."}, "caution": "The crystal's structure or ground state is in some doubt; see the notes after the results.", "structure": {"cell": {"a": 4.626, "b": 3.655, "c": 10.96, "beta": 90.07}, "sites": [["Ge", "1a", 0, 0, 0], ["Ge", "1a", 0.4955, 0, 0.3824], ["Ge", "1b", -0.0785, 0.5, 0.4843], ["Ge", "1b", 0.4126, 0.5, 0.8984], ["Se", "1a", 0.7201, 0, 0.8028], ["S", "1a", 0.2169, 0, 0.5641], ["S", "1b", 0.1998, 0.5, 0.3031], ["S", "1b", 0.6994, 0.5, 0.0768]], "relaxed_in": "r²SCAN+rVV10", "starting_structure": "a calculated one from the Open Quantum Materials Database"}, "values": {"conductivity_W_per_m_K": null}, "ground_state": {"method": "r²SCAN+rVV10", "program": "our DFT code", "energy_above_hull_meV_per_atom": 74, "magnetic_order": "none"}, "notes_on_the_results": {"notes": ["No conductivity was calculated, since the Boltzmann equation needs every phonon to be real.", "There are imaginary modes at 2 of the 8 wavevectors that were calculated. The lowest calculated mode is 26i cm⁻¹ at Γ. It has 61% of its kinetic energy on Ge, 24% on S and 14% on Se, and moves the atoms mostly along b. So the crystal would distort at 0 K, unless zero-point motion prevents it. Heat can make such a structure stable, which harmonic phonons can't show.", "The remaining notes are on the crystal's structure and ground state.", "The crystal's relaxation moved far from the starting structure.", "At its size, the gap in r²SCAN+rVV10 is typically 20 to 40% too narrow, by our tests, and can be under half the real one."]}, "run_times": {"this_property": ["Our DFT code, r²SCAN+rVV10 single point, 129 runs: from 13 s (8 atoms, 288 k-points) to 71 s (16 atoms, 144 k-points) on 16 vCPUs (AMD EPYC), summing to 66 min.", "Our DFT code, r²SCAN DFPT permittivity and Born charges with their ground state (8 atoms, 120 k-points, 280-point k-mesh for the density and further k-points of its own for the field's response): 1.9 min on 16 vCPUs (AMD EPYC).", "phonopy, phonon spectrum and thermal properties from given force constants (8 atoms): 3 s on 4 vCPUs (Intel Xeon).", "phonopy, phonon density of states from given force constants (8 atoms): 2 s on 4 vCPUs (Intel Xeon).", "Together these used 18 vCPU-hours."]}}